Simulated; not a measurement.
{"formula": "AgMn2Se4", "space_group": "Fd-3m", "property": "Bader charges", "method": {"name": "r²SCAN, with Bader's analysis of the density", "program": "our DFT code", "known_error": "In our tests on over 100 crystals, our DFT code's and VASP's mean charges of an element differed by 0.01 e in the median, and by about 0.3 e at most, in perchlorates, where our DFT code's match a calculation with all the electrons."}, "notes": ["A Bader charge is not an oxidation state: in a salt it's usually smaller, and in an alloy it also counts how the atoms share the space.", "Our own script averages the atoms' charges, and gives any maximum of the density on a bond between two like atoms of a non-metal or metalloid to those atoms.", "Electrons between the atoms, as in an electride, count as an atom's unless the density has a maximum there.", "The remaining notes are on the crystal's structure and ground state.", "Without a U, r²SCAN can turn an insulating sulfide or selenide with moments into a metal, as r²SCAN did GaV₄S₈ in our tests, though most such metals had no gap in HSE06 either.", "r²SCAN can give a metal moments that are too large, or that the real one lacks, and can choose the wrong order."], "caution": "The crystal's structure or ground state is in some doubt; see the notes after the results.", "values": {"mean_charges_e": {"Ag": 0.35, "Mn": 1.19, "Se": -0.68}, "mean_basin_volumes_Å3": {"Ag": 22.8, "Mn": 11.1, "Se": 27.6}}, "structure": {"origin_choice": 2, "cell": {"a": 10.754}, "sites": [["Ag", "8a", 0.125, 0.125, 0.125], ["Mn", "16d", 0.5, 0.5, 0.5], ["Se", "32e", 0.2629, 0.2629, 0.2629]], "relaxed_in": "r²SCAN", "starting_structure": "a calculated one, made by putting other elements into a structure from the Materials Project or the Crystallography Open Database and relaxing it with the learned potential PET-OMat"}, "ground_state": {"method": "r²SCAN", "program": "our DFT code", "energy_above_hull_meV_per_atom": 0, "magnetic_order": "ferromagnetic"}, "notes_on_the_results": {"notes": ["The remaining notes are on the crystal's structure and ground state.", "The Mn ions lie on a symmetry axis and, by a rough count from the net moment, may have their d level partly filled, and no run started from a Jahn–Teller distortion that alternates from ion to ion. So r²SCAN could have missed a gap that needs such a distortion, or an order of the orbitals or charges."]}, "run_times": {"this_property": ["Our DFT code, r²SCAN single point with Bader charges (14 atoms, 7×7×7 k-mesh, spin-polarised): 51 s on 16 vCPUs (Intel Xeon)."]}}